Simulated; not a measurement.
{"formula": "Sr3InRhO6", "space_group": "R-3c", "property": "Seebeck coefficient against doping and temperature", "of": {"carriers": "holes"}, "method": {"name": "Boltzmann equation at a constant relaxation time, on r²SCAN's bands with spin–orbit coupling", "program": "The DFT code and BoltzTraP2 26.3.1"}, "notes": ["BoltzTraP2 interpolated the bands from 126 k-points that symmetry leaves distinct, and misses further points near the edges by about 1 meV.", "Each mass is that of one parabolic band with as many holes and the same conductivity or Seebeck coefficient.", "The values without an axis are for grains of all orientations side by side.", "While one sign of carrier conducts, the coefficient depends on how the relaxation time changes with energy, and not on its length. The second set of values has scattering in proportion to the density of states, which in doped crystals missed measurements by more, nearly always falling short, and sometimes had the wrong sign.", "Doping only moves the Fermi level in the static crystal's bands, which is crude at 10²¹ per cm³. Phonon drag and polarons are left out, and whether the crystal can be so doped or so heated isn't calculated.", "The remaining notes are on the crystal's structure and ground state.", "The gap of an oxide of Zn, Cd, In or tetravalent Sn in r²SCAN is often half the real one."], "caution": "Some of these results are doubtful; see the notes after them.", "values": {"net_doping_per_cm3": [1e+18, 1e+19, 1e+20, 1e+21], "seebeck_coefficient_microvolt_per_K": {"300 K": [746, 548, 350, 154], "600 K": [790, 592, 394, 193], "900 K": [819, 621, 422, 223]}, "seebeck_coefficient_with_scattering_by_density_of_states_microvolt_per_K": {"300 K": [711, 513, 318, 146], "600 K": [780, 582, 384, 186], "900 K": [812, 614, 415, 217]}, "seebeck_coefficient_by_axis_microvolt_per_K": {"a": {"300 K": [690, 492, 293, 96], "600 K": [766, 567, 369, 177], "900 K": [824, 625, 427, 235]}, "c": {"300 K": [758, 560, 362, 163], "600 K": [794, 596, 397, 195], "900 K": [819, 620, 422, 221]}}, "conductivity_over_relaxation_time_1e18_per_ohm_m_s": {"300 K": [0.0064, 0.064, 0.63, 5.7], "600 K": [0.0044, 0.044, 0.44, 4.0], "900 K": [0.0033, 0.033, 0.32, 3.0]}, "conductivity_over_relaxation_time_by_axis_1e18_per_ohm_m_s": {"a": {"300 K": [0.0017, 0.017, 0.16, 1.1], "600 K": [0.00082, 0.0082, 0.081, 0.67], "900 K": [0.00058, 0.0058, 0.057, 0.52]}, "c": {"300 K": [0.016, 0.16, 1.6, 15], "600 K": [0.012, 0.12, 1.2, 11], "900 K": [0.0086, 0.086, 0.86, 8.0]}}, "fermi_level_below_the_valence_band_top_eV": {"300 K": [-0.17, -0.11, -0.05, 0.02], "600 K": [-0.39, -0.27, -0.15, -0.02], "900 K": [-0.62, -0.44, -0.27, -0.08]}, "conductivity_mass_in_electron_masses": {"300 K": [4.4, 4.4, 4.5, 5.0], "600 K": [6.4, 6.4, 6.4, 7.0], "900 K": [8.6, 8.6, 8.7, 9.3]}, "seebeck_mass_in_electron_masses": {"300 K": [7.1, 7.1, 7.0, 6.4], "600 K": [5.0, 5.0, 4.9, 4.5], "900 K": [4.2, 4.2, 4.1, 3.9]}, "highest_power_factor_over_relaxation_time_1e10_W_per_m_K2_s": {"300 K": 14, "600 K": 15, "900 K": 15}, "doping_at_that_power_factor_per_cm3": {"300 K": 7e+20, "600 K": 1e+21, "900 K": 1e+21}, "seebeck_coefficient_at_that_power_factor_microvolt_per_K": {"300 K": 184, "600 K": 193, "900 K": 223}, "gap_of_these_bands_eV": 2.14}, "structure": {"cell": {"a": 9.631, "c": 11.425}, "sites": [["Sr", "18e", 0.3694, 0, 0.25], ["In", "6a", 0, 0, 0.25], ["Rh", "6b", 0, 0, 0], ["O", "36f", 0.0206, 0.1748, 0.385]], "relaxed_in": "r²SCAN", "starting_structure": "a calculated one from the Materials Project"}, "ground_state": {"method": "r²SCAN", "program": "dft", "energy_above_hull_meV_per_atom": 0, "magnetic_order": "none"}, "notes_on_the_results": {"notes": ["The bands have a gap of 2.14 eV, against a gap of 2.16 eV without spin–orbit coupling.", "Within 0.3 eV of their top, the valence bands have maxima at the zone-boundary point k = (0.5, 0.5, 0) (3 valleys), at Γ (one valley, 0.17 eV lower), at the zone-boundary point k = (0.5, 0.5, 0) (one valley, 0.18 eV lower) and at Γ (one valley, 0.21 eV lower). Here k is in the reciprocal axes of the conventional cell. Valleys with a barrier of under 15 meV between them count as one.", "The highest power factor is sought among the dopings of 10¹⁷ to 10²¹ per cm³ that give the coefficient the carriers' own sign, and leave the Fermi level within 0.5 eV of the gap. At 600 and 900 K it is still rising at one of those limits."], "on_the_method": {"known_error": "In our only tests with gaps over 1 eV in r²SCAN, on three oxides and TiCoSb, whose gaps reach 2.2 eV, it fell short of all 14 measured coefficients, typically by a third."}}, "run_times": {"this_property": ["r²SCAN+SOC single point with band energies, 3 runs (22 atoms, 32 k-points): from 23 s (bands at 23 k-points) to 75 s (bands at 117 k-points) on 16 vCPUs (AMD EPYC), summing to 2.0 min.", "BoltzTraP2, band interpolation and Boltzmann transport (22 atoms, 11 bands, 126 irreducible k-points): 4 s on 4 vCPUs (Intel Xeon).", "BoltzTraP2, band interpolation and search for valleys (22 atoms, 11 bands, 126 irreducible k-points): 2 s on 4 vCPUs (Intel Xeon).", "Together these used 33 vCPU-minutes."]}}